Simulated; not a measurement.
{"formula": "Ba4GaSb", "space_group": "Pnma", "property": "band gap", "method": {"name": "HSE06, without phonons or spin–orbit coupling, but for the values that name the coupling", "program": "dft", "known_error": "In our tests HSE06 closed several narrow gaps, of up to 0.3 eV, and an optical one of 0.75 eV. A zero can also be false where the real crystal has a lower symmetry."}, "caution": "The crystal's structure or ground state is in some doubt; see the notes after the results.", "values": {"band_gap_eV": 0.0, "band_gap_with_spin_orbit_eV": 0.0}, "structure": {"cell": {"a": 8.905, "b": 5.469, "c": 20.899}, "sites": [["Ba", "4c", 0.0184, 0.25, 0.2207], ["Ba", "4c", 0.0235, 0.25, 0.9385], ["Ba", "4c", 0.1309, 0.25, 0.4351], ["Ba", "4c", 0.1455, 0.25, 0.6513], ["Ga", "4c", 0.2377, 0.25, 0.0702], ["Sb", "4c", 0.2697, 0.25, 0.8102]], "relaxed_in": "r²SCAN", "starting_structure": "a guess, made by putting other elements into another crystal's structure, and relaxing or resizing it with learned potentials"}, "ground_state": {"method": "r²SCAN", "program": "dft", "energy_above_hull_meV_per_atom": 0, "band_gap_eV": 0.0, "band_gap_with_spin_orbit_eV": 0.0, "magnetic_order": "none"}, "notes_on_the_results": {"notes": ["The bands touch, cross or nearly do, so any gap is under 0.05 eV.", "The band edges aren't followed once the gap has closed, so how far the bands overlap or have crossed is unknown.", "When HSE06 is made self-consistent with spin–orbit coupling, any gap is still under 0.05 eV.", "The remaining notes are on the crystal's structure and ground state.", "The ground state's bands, in r²SCAN, touch or overlap only slightly, and that functional can close a real gap."]}, "run_times": {"this_property": ["HSE06 single point with band energies, 2 runs (24 atoms, bands at 10 k-points): 44 s (6 k-points) and 70 s (12 k-points) on 32 vCPUs.", "HSE06+SOC single point with band energies, 2 runs (24 atoms, 12 k-points): 10 min (bands at 2 k-points) and 19 min (bands at 8 k-points) on 8 vCPUs (AMD EPYC).", "Together these used 4.8 vCPU-hours."]}}